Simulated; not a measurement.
{"formula": "Hg2Cd2ZnSe5", "space_group": "I-4m2", "property": "point defect", "of": {"defect": "Se vacancy", "site": ["Se", "2c", 0, 0.5, 0.25]}, "method": {"name": "DD-RSH-CAM supercell at one k-point, with the atoms held where r²SCAN+rVV10 left them after a search in PBEsol, and corrected for its size", "program": "VASP 6.6.1, with our DFT code for the band gap and the permittivities, and pydefect 0.10.1 for the correction", "known_error": "Seven anion vacancies' levels were 0.2 eV from measured ones on average."}, "notes": ["Those differ slightly, which adds to the error of any difference between the runs, and can by itself fail a check.", "Only the nearest neighbours are listed, so longer bonds may be left out."], "caution": "The crystal's structure or ground state is in some doubt; see the notes after the results.", "values": {"host_band_gap_eV": 1.09, "stable_charges": [2, 0], "transition_levels": [{"charges": "+2/0", "above_valence_band_eV": 0.86, "below_conduction_band_eV": 0.23}]}, "structure": {"cell": {"a": 4.239, "c": 30.427}, "sites": [["Hg", "4e", 0, 0, 0.1977], ["Cd", "4e", 0, 0, 0.406], ["Zn", "2a", 0, 0, 0], ["Se", "2c", 0, 0.5, 0.25], ["Se", "4f", 0, 0.5, 0.0424], ["Se", "4f", 0, 0.5, 0.6452]], "relaxed_in": "r²SCAN+rVV10", "starting_structure": "a calculated one, made by putting other elements into a structure from the Materials Project or the Crystallography Open Database and relaxing it with the learned potential PET-OMat"}, "ground_state": {"method": "r²SCAN+rVV10", "program": "our DFT code", "energy_above_hull_meV_per_atom": 23, "magnetic_order": "none"}, "notes_on_the_results": {"notes": ["Charges from +2 to −2 were calculated, in a supercell of 50 atoms whose images lie 9.5 Å apart. There, at one mean-value k-point, away from Γ, VASP relaxed 17 defect structures with PBEsol, and then, with r²SCAN+rVV10, the best at each charge that the defect held. A relaxation stops, often at its first step in the second functional, once it is predicted to gain under 4 meV more in the first or 8 meV in the second, and that gain is counted. One that runs out of steps may have up to 50 meV left. The size correction (after Kumagai and Oba) uses a static permittivity taken as 12.3 to 15.5 by axis. In our DFT code's perturbation theory with r²SCAN a polar vibration is too near zero in frequency to fix the permittivity, and that vibration is taken as real and very soft. That functional gives this crystal a direct gap of only 0.32 eV, so the permittivity is a rough one, from a coarse k-mesh that avoids the points of high symmetry. Of three sites it is on the one that is lowest at a charge of +2, by 0.43 and 0.86 eV in PBEsol. Its other charges were started only there, and on another site its levels may differ.", "VASP then ran DD-RSH-CAM on five of the defect's structures and on the perfect cell, with the atoms held. Those are the states that were stable in r²SCAN or might become so, and the hybrid hasn't tested any other charge. The valence-band top is the perfect cell's highest level, moved by r²SCAN's step from its k-point to the true top, and the gap of 1.1 eV is DD-RSH-CAM's by our DFT code. These values leave out spin–orbit coupling, which narrows the ground state's gap by 0.09 eV. DD-RSH-CAM's share of exact exchange falls from 100% at short range to 11% at long range, which is the inverse of the crystal's electronic permittivity, and is half way between at 0.4 Å.", "As the Fermi level rises through the gap, the defect's charge goes from +2 to 0. (+2/0) lies 0.86 eV above the valence-band top and 0.23 eV below the conduction-band bottom. It takes more than one electron at once (negative U), and there the charge +1 lies 0.21 eV higher by a hydrogen-like estimate. No negative state was found to be stable in the gap.", "Counting from the valence-band top, the study from r²SCAN+rVV10's energies, in HSE06's gap of 0.8 eV, has (+2/0) at 0.41 eV. That puts (+2/0) 0.37 eV below HSE06's conduction-band bottom.", "At a charge of +2, its 4 nearest Hg (at first 2.65 Å away) move about 0.6 Å outwards. At a charge of 0, one Hg atom nearby moves 1.0 Å towards the site, and then has 1 Hg at 2.67 Å and 3 Se at 2.71 to 2.99 Å, while one other Hg atom moves 1.0 Å towards the site.", "The remaining notes are on the crystal's structure and ground state.", "In r²SCAN+rVV10, a gap as narrow as this crystal's is often half the real one, or less."]}, "run_times": {"this_property": ["Our DFT code, r²SCAN DFPT permittivity and Born charges with their ground state (10 atoms, 243 k-points, further k-points of its own for the field's response): 7.0 min on 4 vCPUs (Intel Xeon Platinum 8488C).", "Our DFT code, RPA@r²SCAN dielectric matrix at one q-point with its ground state (10 atoms, 9 k-points, 1,141 empty bands, 150 eV screening cutoff): 65 s on 16 vCPUs (AMD EPYC).", "Our DFT code, DD-RSH-CAM single point (10 atoms, 81 k-points): 2.3 min on 16 vCPUs (AMD EPYC).", "Our DFT code, r²SCAN single point, 2 runs (10 atoms): 13 s (49 k-points) and 24 s (243 k-points) on 4 vCPUs (AMD EPYC).", "Our DFT code, r²SCAN single point with band energies, 3 runs (10 atoms, 81 k-points): from 18 s (bands at 3 k-points) to 37 s (bands at 60 k-points) on 4 vCPUs (AMD EPYC), summing to 73 s.", "Our DFT code, HSE06 single point (10 atoms, 81 k-points): 80 s on 16 vCPUs (AMD EPYC).", "Our DFT code, r²SCAN single point with band energies (10 atoms, 81 k-points, bands at 4 k-points): 16 s on 4 vCPUs (AMD EPYC).", "Our DFT code, r²SCAN DFPT permittivity and Born charges with their ground state (10 atoms, 25 k-points): 8.1 min on 4 vCPUs (AMD EPYC).", "Our DFT code, r²SCAN DFPT Γ-point phonons with their ground state (10 atoms, 25 k-points): 42 min on 4 vCPUs (AMD EPYC).", "pydefect, finite-size charge corrections, 21 runs: 2 to 3 s each on 4 vCPUs (AMD EPYC), summing to 53 s.", "Its runs, timed or not, include those on the perfect crystal, and the semilocal search for the defect's structures."]}}